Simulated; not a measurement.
{"formula": "KLi2MnBr6", "space_group": "P-1", "property": "effective masses", "method": {"name": "r²SCAN+U+rVV10 without spin–orbit coupling or phonons, as the bare bands' conductivity masses, averaged over each edge's carriers at 300 K", "program": "The DFT code and BoltzTraP2 26.3.1"}, "notes": ["A carrier's mass is the harmonic mean over directions.", "The distance to the next band is the least at one k-point, among the states within 0.1 eV of the edge.", "The moments are held in their order, which a real crystal may have lost at 300 K. Another order, even of nearly the same energy, can halve or double a heavy mass.", "Values are capped at 50 mₑ. A heavier mass is only rough, and the interpolation's noise can make it far too light.", "These masses can depend strongly on the U, and with the same U two codes differed by a quarter in one of our tests. Real carriers in such a crystal may hop as small polarons, which are left out.", "The remaining notes are on the crystal's structure and ground state.", "In our tests on five chlorides and bromides, the gap in r²SCAN with a U was up to 1.5 eV too narrow.", "r²SCAN+U+rVV10 can choose the wrong magnetic order, or give one to a crystal that really has none."], "caution": "Some of these results are doubtful; see the notes after them.", "values": {"electron_mass_mₑ": 27, "electron_masses_by_direction_mₑ": {"at 7° from a": 11, "at 16° from the normal to the ac plane": "over 50", "at 3° from the normal to the ab plane": "over 50"}, "electron_density_of_states_mass_mₑ": 11, "effective_density_of_conduction_states_at_300_K_per_cm3": 8.6e+20, "distance_to_the_next_conduction_band_of_its_spin_eV": 2.82, "hole_mass_mₑ": 7.3, "hole_masses_by_direction_mₑ": {"at 20° from the normal to the ac plane": 3.0, "at 17° from a": 14, "normal to the ab plane": "over 50"}, "hole_density_of_states_mass_mₑ": 9.2, "effective_density_of_valence_states_at_300_K_per_cm3": 7e+20, "distance_to_the_next_valence_band_of_its_spin_eV": 0.22}, "structure": {"cell": {"a": 6.522, "b": 6.56, "c": 8.433, "alpha": 69.91, "beta": 66.49, "gamma": 63.19}, "sites": [["K", "1a", 0, 0, 0], ["Li", "2i", 0.1501, 0.1677, 0.4902], ["Mn", "1h", 0.5, 0.5, 0.5], ["Br", "2i", 0.1143, 0.4448, 0.6946], ["Br", "2i", 0.2515, 0.8873, 0.2948], ["Br", "2i", 0.4466, 0.7501, 0.6897]], "relaxed_in": "r²SCAN+U+rVV10 (U = 1.7 eV on Mn)", "starting_structure": "a calculated one from the Alexandria database"}, "ground_state": {"method": "r²SCAN+U+rVV10", "program": "dft", "energy_above_hull_meV_per_atom": 61, "magnetic_order": "antiferromagnetic", "kind_of_order_is_decided_in_this_method": false}, "notes_on_the_results": {"notes": ["Electrons: 11.2 mₑ at 7° from a, 62 at 16° from the normal to the ac plane and 140 at 3° from the normal to the ab plane, with a harmonic mean of 26.6. Their density-of-states mass, with all bands and valleys, is 10.6 mₑ. At the edge's own wavevector, the next band of its spin lies 2.90 eV higher. Among the states within 0.1 eV of the edge, that vertical distance falls to about 2.82 eV.", "Holes: 3.01 mₑ at 20° from the normal to the ac plane, 13.8 at 17° from a and 270 normal to the ab plane, with a harmonic mean of 7.35. Their density-of-states mass, with all bands and valleys, is 9.16 mₑ. At the edge's own wavevector, the next band of its spin lies 0.48 eV lower. Among the states within 0.1 eV of the edge, that vertical distance falls to about 0.22 eV.", "The gap of these bands, 0.51 eV, is well under HSE06's, 1.31, so their edges may be other states than the real ones, or have other shapes.", "The real crystal may be a metal, without these band edges.", "The magnetic cell is twice as large as the crystal's primitive cell. That folds the bands, so the next band can be the same one, brought from another wavevector.", "The remaining notes are on the crystal's structure and ground state.", "The magnetic order is undecided, since the lowest states are too close to rank with confidence.", "The gap depends on the order: in r²SCAN+U+rVV10 and on the same k-points, another state, with a net moment of 4.0 μB per formula unit, has a gap that is 0.13 eV narrower."], "on_the_method": {"known_error": "We have no test on magnets or on bands as narrow as its electrons' and holes', whose masses depend strongly on the functional and the U, and whose real carriers often hop as small polarons."}}, "run_times": {"this_property": ["r²SCAN+U+rVV10 single point with band energies, 4 runs (20 atoms, 84 k-points, spin-polarised): from 37 s (bands at 58 k-points) to 2.4 min (bands at 320 k-points) on 16 vCPUs (Intel Xeon), summing to 6.8 min.", "BoltzTraP2, band interpolation and Boltzmann transport (20 atoms, 12 bands, 310 irreducible k-points): 4 s on 4 vCPUs (Intel Xeon).", "Together these used 1.8 vCPU-hours."]}}